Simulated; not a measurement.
{"formula": "CaAgF3", "space_group": "Cmmm", "property": "relaxed structure and formation energy", "method": {"name": "r²SCAN", "program": "dft", "known_error": "On oxides and halides in our tests, it missed measured formation enthalpies by 0.07 eV per atom and volumes by 1% on average. Its competing phases and elements may have used any of our builds. Put on one zero, their energies agreed within 0.13 meV per atom in nine of ten, but about one magnetic run in fifty ended in another state."}, "notes": ["A learned potential took the relaxation's first steps, and DFT finished it. No distortion of lower symmetry was looked for, except any that an order of spins or orbitals brings, so the crystal may be unstable against one.", "The hull is built from a list of measured and predicted phases of these elements, in the same method. Most of those were relaxed by a learned potential and then loosely by DFT, which in a few left the potential's cell as it was.", "In our tests the cohesive energies of 22 transition metals missed by 0.4 eV per atom on average, and a compound carries its elements' errors in proportion.", "A label such as Ag1 counts that element's sites, in the structure's order.", "The formation energy is relative to fcc Ag, fcc Ca and F₂ molecules.", "r²SCAN puts Cu's and Ag's filled d levels too high, so such a compound's gap is typically 1 to 2 eV too narrow, and can close."], "caution": "Some of these results are doubtful; see the notes after them.", "values": {"formation_energy_eV_per_atom": -2.89, "energy_above_hull_meV_per_atom": 121, "cohesive_energy_eV_per_atom": 4.41, "band_gap_eV": 2.1, "gap_is_direct": false, "least_direct_gap_eV": 2.29, "density_g_per_cm3": 4.18, "volume_Å3_per_atom": 16.28, "magnetic_order": "none", "dimensions_of_bonding": 3, "is_polar": false, "nearest_neighbours_Å": {"Ca–F": 2.24, "Ag–F": 2.27}, "neighbours": {"Ag1": "8 F (4 at 2.57 and 4 at 2.79 Å)", "Ag2": "4 F at 2.27 Å [AgF₄ square, angles 79 to 101°]", "Ca": "6 F (4 at 2.24 and 2 at 2.27 Å) [CaF₆ octahedron, angles 77 to 103°]", "F1": "2 Ca at 2.27 Å (132° apart) and 2 Ag at 2.57 Å", "F2": "2 Ca at 2.24 Å and 2 Ag at 2.27 and 2.79 Å"}, "shortest_distances_of_other_pairs_Å": {"Ag–Ag": 3.5, "Ca–Ca": 3.5, "Ag–Ca": 3.9}, "lowest_mixture_of_other_formulas": [{"formula": "CaF2", "space_group": "Fm-3m", "share_of_atoms": 0.6, "formation_energy_eV_per_atom": -4.245, "structure_is_from": "the Materials Project"}, {"formula": "AgF", "space_group": "P6_3/mmc", "share_of_atoms": 0.4, "formation_energy_eV_per_atom": -1.159, "structure_is_from": "our own calculations"}], "energy_above_that_mixture_meV_per_atom": 121}, "structure": {"cell": {"a": 8.273, "b": 11.245, "c": 3.499}, "sites": [["Ag", "2a", 0, 0, 0], ["Ag", "2b", 0.5, 0, 0], ["Ca", "4f", 0.25, 0.25, 0.5], ["F", "4j", 0, 0.1678, 0.5], ["F", "8p", 0.2116, 0.3714, 0]], "relaxed_in": "r²SCAN", "before_relaxation": {"source": "a calculated one from the Alexandria database", "space_group": "Cmmm", "cell": {"a": 8.377, "b": 11.571, "c": 3.552}, "sites": [["Ag", "2a", 0, 0, 0], ["Ag", "2b", 0.5, 0, 0], ["Ca", "4f", 0.25, 0.25, 0.5], ["F", "4j", 0, 0.1649, 0.5], ["F", "8p", 0.2048, 0.3671, 0]]}}, "notes_on_the_results": {"notes": ["In a separate calculation of its elastic constants at 0 K, a strain lowered the structure's energy, so it came out mechanically unstable. These values are for it undistorted.", "Through its 8 F, Ag1 shares edges with 4 Ag and 8 Ca. Through its 4 F, Ag2 shares edges with 2 Ag, and corners with 8 Ca. Through its 6 F, Ca shares edges with 4 Ag and 2 Ca, and corners with 4 Ag and 2 Ca (Ca–F–Ca 132°).", "Another structure of this formula, one from Alexandria in space group Pnma, lies 52 meV per atom below the crystal. That structure has a formation energy of −2.942 eV per atom and 15.1 Å³ per atom, and is listed with 20 atoms in its primitive cell. On its own mesh of k-points, that structure's gap is 2.7 eV in r²SCAN.", "The AgF in the mixture lies 20 meV per atom below a measured form, which is in space group Fm-3m (COD 9008598).", "No moments survive from a start with parallel spins.", "The band gap is indirect, from the zone-boundary point k = (0, 1, 0) to Γ. The least direct gap lies at Γ. Here k is in the reciprocal axes of the conventional cell."]}, "run_times": {"relaxation_and_ground_state": ["The learned potential PET-MAD, first guess at the structure, which DFT may not use (10 atoms): 14 s on 4 vCPUs (AMD EPYC).", "r²SCAN single point (10 atoms, 72 k-points, spin-polarised): 12 s on 4 vCPUs (AMD EPYC).", "r²SCAN relaxation (10 atoms, 72 k-points, 7 steps): 15 s on 4 vCPUs (AMD EPYC).", "r²SCAN relaxation (10 atoms, 288 k-points, 2 steps): 7 s on 16 vCPUs (AMD EPYC).", "r²SCAN single point with band energies, 2 runs (10 atoms, 72 k-points): 9 s (bands at 15 k-points) and 14 s (bands at 85 k-points) on 4 vCPUs (AMD EPYC).", "Together these used 6.1 vCPU-minutes."]}}